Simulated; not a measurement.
{"formula": "InAsS3", "space_group": "Pnma", "property": "point defect", "of": {"defect": "interstitial H"}, "method": {"name": "DD-RSH-CAM supercell at one k-point, with the atoms held where r²SCAN+rVV10 left them after a search in PBEsol, and corrected for its size", "program": "VASP 6.6.1, with our DFT code for the band gap and the permittivities, and pydefect 0.10.1 for the correction", "known_error": "Hydrogen's levels were 0.13 eV from measured ones on average in eight semiconductors."}, "notes": ["Charges from +1 to −1 were calculated, in a supercell of 60 atoms whose images lie 9.5 Å apart. There, at one mean-value k-point, away from Γ, VASP relaxed eleven defect structures with PBEsol, and then, with r²SCAN+rVV10, the best at each charge that the defect held. A relaxation stops, often at its first step in the second functional, once it is predicted to gain under 4 meV more in the first or 8 meV in the second, and that gain is counted. One that runs out of steps may have up to 50 meV left. The size correction (after Kumagai and Oba) uses a static permittivity of 12 to 30 by axis.", "Only its likeliest places were calculated, so a lower one may have been missed. Only the nearest neighbours are listed, so longer bonds may be left out.", "The remaining notes are on the crystal's structure and ground state.", "The gap in r²SCAN+rVV10 is typically 20 to 30% too narrow, by our tests."], "values": {"host_band_gap_eV": 1.87, "stable_charges": [1, -1], "transition_levels": [{"charges": "+1/-1", "above_valence_band_eV": 1.72, "below_conduction_band_eV": 0.15}]}, "structure": {"cell": {"a": 9.501, "b": 3.68, "c": 13.216}, "sites": [["In", "4c", 0.1467, 0.25, 0.0414], ["As", "4c", 0.0479, 0.25, 0.634], ["S", "4c", 0.0011, 0.25, 0.8794], ["S", "4c", 0.1583, 0.25, 0.4807], ["S", "4c", 0.3162, 0.25, 0.2001]], "relaxed_in": "r²SCAN+rVV10", "starting_structure": "a guess, made by putting other elements into another crystal's structure, and relaxing or resizing it with learned potentials"}, "ground_state": {"method": "r²SCAN+rVV10", "program": "our DFT code", "energy_above_hull_meV_per_atom": 43, "magnetic_order": "none"}, "notes_on_the_results": {"notes": ["VASP then ran DD-RSH-CAM on three of the defect's structures and on the perfect cell, with the atoms held. Those are the states that were stable in r²SCAN or might become so, and the hybrid hasn't tested any other charge. The valence-band top is the perfect cell's highest level, moved by r²SCAN's step from its k-point to the true top, and the gap of 1.9 eV is DD-RSH-CAM's by our DFT code. DD-RSH-CAM's share of exact exchange falls from 100% at short range to 13% at long range, which is the inverse of the crystal's electronic permittivity, and is half way between at 0.4 Å.", "As the Fermi level rises through the gap, the defect's charge goes from +1 to −1. (+1/−1) lies 1.72 eV above the valence-band top and 0.15 eV below the conduction-band bottom. It takes more than one electron at once (negative U), and there the charge 0 lies 0.13 eV higher by a hydrogen-like estimate.", "Counting from the valence-band top, the study from r²SCAN+rVV10's energies, in HSE06's gap of 1.7 eV, has (+1/−1) at 1.54 eV. That puts (+1/−1) 0.12 eV below HSE06's conduction-band bottom.", "At a charge of +1, it has 1 S at 1.34 Å, and one As atom has moved 1.0 Å away from it. At a charge of −1, it has 1 As at 1.54 Å, and one S atom has moved 0.8 Å away from it.", "The remaining notes are on the crystal's structure and ground state.", "An estimate puts this formula's other structure higher. It rests on a stored DFT result in our DFT code's r²SCAN, shifted by a fit to the scale of our DFT code's r²SCAN+rVV10. Only the shift depends on a structure that a learned potential relaxed."]}, "run_times": {"this_property": ["Our DFT code, r²SCAN DFPT permittivity and Born charges with their ground state (20 atoms, 60 k-points, further k-points of its own for the field's response): 2.1 min on 16 vCPUs (AMD EPYC).", "Our DFT code, RPA@r²SCAN dielectric matrix at one q-point with its ground state (20 atoms, 3 k-points, 1,928 empty bands, 150 eV screening cutoff): 1.9 min on 16 vCPUs (Intel Xeon).", "Our DFT code, DD-RSH-CAM single point (20 atoms, 32 k-points): 93 s on 32 vCPUs (AMD EPYC).", "Our DFT code, DD-RSH-CAM's screened stand-in single point with band energies (20 atoms, 32 k-points, bands at 4 k-points): 1.7 min on 32 vCPUs (AMD EPYC).", "Our DFT code, r²SCAN single point, 2 runs (20 atoms): 17 s (20 k-points) and 25 s (84 k-points) on 4 vCPUs (AMD EPYC).", "Our DFT code, r²SCAN single point with band energies (20 atoms, 20 k-points, bands at 68 k-points): 10 s on 16 vCPUs (AMD EPYC).", "Our DFT code, r²SCAN single point with band energies, 3 runs (20 atoms, 20 k-points): from 14 s (bands at 7 k-points) to 28 s (bands at 18 k-points) on 4 vCPUs (AMD EPYC), summing to 58 s.", "Our DFT code, HSE06 single point with band energies (20 atoms, 32 k-points, bands at 3 k-points): 3.2 min on 32 vCPUs (Intel Xeon).", "Our DFT code, r²SCAN single point with band energies (20 atoms, 48 k-points, bands at 4 k-points): 23 s on 4 vCPUs (Intel Xeon).", "Our DFT code, r²SCAN DFPT Γ-point phonons, permittivity and Born charges with their ground state (20 atoms, 60 k-points, further k-points of its own for the field's response): 4.6 min on 16 vCPUs (Intel Xeon).", "pydefect, finite-size charge corrections, 13 runs: 2 to 4 s each on 4 vCPUs, summing to 35 s.", "Its runs, timed or not, include those on the perfect crystal, and the semilocal search for the defect's structures."]}}